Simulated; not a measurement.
{"formula": "LuCu2O4", "space_group": "I4_1/a", "property": "electronic permittivity and Born charges", "method": {"name": "HSE06 perturbation theory, with the ions held, on the structure from r²SCAN, in its magnetic order and averaged over that order's domains", "program": "dft", "known_error": "In our tests of HSE06 on 15 magnetic insulators, beside four in which it gave no value or didn't finish, the electronic permittivity was typically 6% from the measured one, and no crystal's mean error was much over 10%, except in two compounds of Eu, whose values were 20 and 51% too high."}, "notes": ["The indices and the reflectance, at normal incidence, hold well below the gap and above the vibrations, and the polarisability is by Clausius and Mossotti's relation. A single permittivity is a mean over directions, and the single index and the reflectance follow from the mean electronic permittivity. The principal indices are listed lowest first, and the birefringence is their spread.", "Tensors have x along a and y in the plane of a and b, and a Born tensor is that of the atom at its site's listed position, with a row for each direction of the field.", "The structure's stability wasn't tested in HSE06.", "The remaining notes are on the crystal's structure and ground state.", "r²SCAN can choose the wrong magnetic order, or give one to a crystal that really has none."], "caution": "Some of these results are doubtful; see the notes after them.", "values": {"electronic_permittivity": 5.97, "refractive_index": 2.44, "principal_refractive_indices": [2.326, 2.326, 2.659], "birefringence": 0.333, "reflectance_below_the_gap": 0.176, "electronic_polarisability_Å3_per_formula_unit": 11.0, "electronic_permittivity_tensor": [[5.41, 0, 0], [0, 5.41, 0], [0, 0, 7.07]], "born_charges_e": [{"site": "Lu", "mean": 4.0, "tensor": [[4.08, -0.11, 0], [0.11, 4.08, 0], [0, 0, 3.84]]}, {"site": "Cu", "mean": 1.88, "tensor": [[2.4, 0.47, -0.27], [0.36, 1.12, 0.26], [0.18, 0.09, 2.11]]}, {"site": "O", "mean": -1.94, "tensor": [[-1.67, -0.03, 0.36], [-0.03, -2.13, -0.22], [0.09, -0.06, -2.01]]}]}, "structure": {"origin_choice": 2, "cell": {"a": 5.569, "c": 9.492}, "sites": [["Lu", "4a", 0, 0.25, 0.125], ["Cu", "8d", 0, 0, 0.5], ["O", "16f", 0.1486, 0.0455, 0.3224]], "relaxed_in": "r²SCAN", "starting_structure": "a calculated one from the Materials Project"}, "ground_state": {"method": "r²SCAN", "program": "dft", "energy_above_hull_meV_per_atom": 0, "magnetic_order": "antiferromagnetic"}, "notes_on_the_results": {"notes": ["Where the gap without exact exchange is narrow or closed, as it is here, HSE06's electronic permittivity can be far off.", "The remaining notes are on the crystal's structure and ground state.", "In its magnetic order, a distortion strains the crystal by up to 1.8% and shifts atoms by up to 0.05 Å, which is averaged out in the structure that is given.", "Without a U, the gap in r²SCAN of a compound with moments on an open d shell can be several times too narrow."]}, "run_times": {"this_property": ["HSE06 single point (14 atoms, 60 k-points, spin-polarised): 56 s on 16 vCPUs (AMD EPYC).", "HSE06 DFPT permittivity and Born charges with their ground state (14 atoms, 60 k-points, further k-points of its own for the field's response, spin-polarised): 7.4 min on 32 vCPUs (AMD EPYC).", "Together these used 4.2 vCPU-hours."]}}